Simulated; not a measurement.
{"formula": "NdNi4B", "space_group": "P6/mmm", "property": "plasma frequency and Fermi velocity", "method": {"name": "r²SCAN", "program": "Our DFT code and BoltzTraP2 26.3.1", "known_error": "In our tests on 28 metals, its plasma frequencies missed the measured ones by 13% in the median and were mostly too high, most of all in the magnets Fe and FeSn, at 1.7 and 2.6 times the measured."}, "notes": ["BoltzTraP2 interpolated the bands from 296 irreducible k-points. The sums over the Fermi surface are at 300 K, without spin–orbit coupling. The plasma frequency is Drude's, unscreened. All electrons are taken to have one mean free path λ, which isn't calculated. Correlations that make electrons heavier are left out.", "The remaining notes are on the crystal's structure and ground state.", "Nd is calculated as trivalent, with its 4f electrons held in the core, so their moment and levels are left out. Its PAW file is pslibrary's, regenerated with an added f projector that was set by agreement with VASP."], "structure": {"cell": {"a": 5.031, "c": 6.91}, "sites": [["Nd", "1a", 0, 0, 0], ["Nd", "1b", 0, 0, 0.5], ["Ni", "2c", "1/3", "2/3", 0], ["Ni", "6i", 0.5, 0, 0.2934], ["B", "2d", "1/3", "2/3", 0.5]], "relaxed_in": "r²SCAN", "starting_structure": "a measured one from the Crystallography Open Database"}, "values": {"plasma_frequency_eV": 3.48, "rms_fermi_velocity_1e5_m_per_s": 4.1, "resistivity_times_mean_free_path_1e-16_ohm_m2": 17.3, "lowest_plasma_frequency_eV": 2.59, "highest_plasma_frequency_eV": 4.79, "resistivity_times_mean_free_path_along_best_axis_1e-16_ohm_m2": 9.45, "resistivity_times_mean_free_path_along_worst_axis_1e-16_ohm_m2": 29.4}, "ground_state": {"method": "r²SCAN", "program": "our DFT code", "energy_above_hull_meV_per_atom": 0, "magnetic_order_without_4f_moments": "none"}, "notes_on_the_results": {"notes": ["The plasma frequency is 2.59 eV in the ab plane and 4.79 along c, with a root mean square of 3.48. On their own k-mesh, these sums have 0.35 states per eV and atom at the Fermi level.", "The resistivity times λ is 29.4 × 10⁻¹⁶ Ω m² in the ab plane and 9.45 along c, with a harmonic mean of 17.3."]}, "run_times": {"this_property": ["Our DFT code, r²SCAN single point with band energies (12 atoms, 384 k-points, bands at 48 k-points): 16 s on 4 vCPUs (AMD EPYC).", "Our DFT code, r²SCAN single point with band energies, 4 runs (12 atoms, 384 k-points): from 11 s (bands at 126 k-points) to 21 s (bands at 320 k-points) on 16 vCPUs (AMD EPYC), summing to 57 s.", "BoltzTraP2, band interpolation and Boltzmann transport, 3 runs (12 atoms, 9 bands): from 4 s (48 irreducible k-points) to 6 s (296 irreducible k-points) on 4 vCPUs (AMD EPYC), summing to 15 s.", "Together these used 17 vCPU-minutes."]}}